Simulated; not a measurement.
{"material": "Pb(111) on ScN(001) (rock salt structure)", "family": "metal films on covalent crystals", "design": {"metal": "Pb(111)", "substrate": "ScN(001)"}, "interface": "Pb(111) on ScN(001) (rock salt structure)", "metal_structure": "fcc", "model": "A clean film on a clean face, at 0 K. It is strained to a common cell with at least six of its atoms to a layer, and never to a smaller one or a multiple of that, even where the two lattices match, so it usually meets the face at many different sites. The work of adhesion is the work to part them, or twice the metal's surface energy if that is less. The contact angle follows from it by the Young–Dupré equation.", "method": "r²SCAN+rVV10 with PAW at 450 eV, in the DFT code. The learned potential PET-MAD searched for the face's reconstruction and the film's placing, and DFT relaxed the lowest that it found, with the ceramic's lower half held and the film's outer layers rigid. There is no dipole correction. Each material's crystal and surface energy, and an insulator's band edges, were calculated once beforehand, and aren't among this design's timed runs.", "check_against_measurements": {"summary": "This method failed its check. The work of adhesion was compared with published wetting, mostly read at second hand. Nearly all is of liquid drops, whose works were divided by 0.78, the median ratio of the liquids' measured tensions to the calculated surface energies. On 27 pairs, changes were 0.65 J/m² off, where 0.45 was allowed and predicting none gives 0.61, and the values were 0.7 J/m² too high on average, perhaps because the measured faces were oxidised. Changes of metal on one crystal were 0.44 off, against 0.70, and changes of crystal 0.92, against 0.36. The angle was not scored, and the height and the barrier are unchecked. Only six of the listed crystals were compared, and no film of Sb, Bi or a compound.", "properties": {}}, "warnings": ["A barrier below about 1 eV may be no barrier at all, since r²SCAN's Fermi level stops near its own conduction edge, which lies up to 0.8 eV below HSE06's."], "caution": "Some of these results are doubtful; see the notes after them.", "work_of_adhesion_J_per_m2": 0.66, "work_to_part_J_per_m2": 0.66, "work_to_part_before_sides_relax_J_per_m2": 0.83, "work_to_part_by_PET_MAD_J_per_m2": 0.45, "given_back_as_sides_relax_J_per_m2": {"film": 0.15, "ceramic": 0.03}, "contact_angle_degrees": 65, "metal_surface_energy_J_per_m2": 0.47, "ceramic_surface_energy_mean_of_both_faces_J_per_m2": 1.58, "first_layer_above_highest_ceramic_atom_angstrom": 2.79, "first_layer_to_nearest_ceramic_atom": {"Pb–Sc": {"least_angstrom": 3.38, "mean_angstrom": 3.42, "film_atoms": 9, "film_atoms_near_the_least": 9, "near_means_within_angstrom": 0.35}, "Pb–N": {"least_angstrom": 2.65, "mean_angstrom": 2.92, "film_atoms": 9, "film_atoms_near_the_least": 5, "near_means_within_angstrom": 0.35}}, "in_the_top_angstrom_of_a_cell_of_the_bare_face": "1 N and 1 Sc", "area_angstrom2": 100.8, "film_principal_strains": [0.0464, 0.0069], "angle_as_laid_between_film_shortest_in_plane_bond_and_face_shortest_repeat_degrees": 0.0, "k_mesh": [4, 2, 1], "electron_barrier_with_HSE06_edges_eV": -0.15, "ceramic_HSE06_gap_on_its_mesh_eV": 0.91, "barrier_range_over_the_middle_atoms_eV": 0.23, "barrier_definition": "The bulk's HSE06 conduction edge, lined up on the electrostatic potential at the slab's middle atoms, less the slab's r²SCAN+rVV10 Fermi level. The range is the span of those atoms' line-ups. That span is between single sites of a thin, relaxed slab, and isn't the mean's error. In 173 test designs the innermost atoms alone moved the mean by at most about 0.25 eV.", "bulk_HSE06_and_r2SCAN_edges_seconds_on_16_CPUs": 4, "crystals": ["ScN is indexed in Fm-3m, with a = 4.489 Å, as DFT relaxed it. It started from the Crystallography Open Database's entry 1539297, which PET-MAD relaxed first."], "structure_relaxed_by_PET_MAD": {"cell_angstrom": [[-6.349, 0.0, 0.0], [-3.174, -15.872, 0.0], [0.0, 0.0, 29.11]], "elements": ["Sc", "Sc", "Sc", "Sc", "Sc", "Sc", "Sc", "Sc", "Sc", "Sc", "N", "N", "N", "N", "N", "N", "N", "N", "N", "N", "Sc", "Sc", "Sc", "Sc", "Sc", "Sc", "Sc", "Sc", "Sc", "Sc", "N", "N", "N", "N", "N", "N", "N", "N", "N", "N", "Sc", "Sc", "Sc", "Sc", "Sc", "Sc", "Sc", "Sc", "Sc", "Sc", "N", "N", "N", "N", "N", "N", "N", "N", "N", "N", "Sc", "Sc", "Sc", "Sc", "Sc", "Sc", "Sc", "Sc", "Sc", "Sc", "N", "N", "N", "N", "N", "N", "N", "N", "N", "N", "Pb", "Pb", "Pb", "Pb", "Pb", "Pb", "Pb", "Pb", "Pb", "Pb", "Pb", "Pb", "Pb", "Pb", "Pb", "Pb", "Pb", "Pb", "Pb", "Pb", "Pb", "Pb", "Pb", "Pb", "Pb", "Pb", "Pb", "Pb", "Pb", "Pb", "Pb", "Pb", "Pb", "Pb", "Pb", "Pb"], "positions_angstrom": [[-4.761, -11.11, 5.506], [-4.761, -7.936, 5.506], [-4.761, -4.762, 5.506], [-4.761, -1.587, 5.506], [-7.936, -11.11, 5.506], [-7.936, -7.936, 5.506], [-1.587, -4.762, 5.506], [-1.587, -1.587, 5.506], [-4.761, -14.285, 5.506], [-7.936, -14.285, 5.506], [-6.349, -12.697, 5.5], [-6.349, -9.523, 5.5], [-6.349, -6.348, 5.5], [-6.349, -3.174, 5.5], [-3.174, -12.697, 5.5], [-3.174, -9.523, 5.5], [-3.174, -6.348, 5.5], [-3.174, -3.174, 5.5], [-6.349, -15.871, 5.5], [-3.174, -15.871, 5.5], [-6.349, -12.697, 7.69], [-6.349, -9.523, 7.69], [-6.349, -6.349, 7.69], [-6.349, -3.174, 7.69], [-3.174, -12.697, 7.69], [-3.174, -9.523, 7.69], [-3.174, -6.349, 7.69], [-3.174, -3.174, 7.69], [-3.174, 0.0, 7.69], [0.0, 0.0, 7.69], [-4.762, -11.11, 7.69], [-4.762, -7.936, 7.69], [-4.762, -4.762, 7.69], [-4.762, -1.587, 7.69], [-7.936, -11.11, 7.69], [-1.587, -7.936, 7.69], [-1.587, -4.762, 7.69], [-1.587, -1.587, 7.69], [-4.762, -14.284, 7.69], [-7.936, -14.284, 7.69], [-4.762, -11.106, 9.934], [-4.762, -7.935, 9.937], [-4.762, -4.764, 9.935], [-4.762, -1.588, 9.933], [-7.935, -11.107, 9.93], [-1.587, -7.935, 9.93], [-1.586, -4.763, 9.93], [-1.586, -1.586, 9.932], [-4.761, -14.282, 9.933], [-7.935, -14.284, 9.932], [-6.342, -12.697, 9.96], [-6.341, -9.522, 9.958], [-6.341, -6.347, 9.958], [-6.342, -3.172, 9.96], [-3.18, -12.697, 9.96], [-3.182, -9.522, 9.96], [-3.182, -6.347, 9.96], [-3.18, -3.173, 9.96], [-3.174, 0.001, 9.961], [0.0, 0.001, 9.961], [-6.367, -12.693, 12.14], [-6.375, -9.522, 12.148], [-6.375, -6.35, 12.148], [-6.368, -3.178, 12.141], [-3.156, -12.692, 12.136], [-3.146, -9.52, 12.145], [-3.146, -6.352, 12.145], [-3.156, -3.18, 12.136], [-3.174, -0.0, 12.141], [-6.35, 0.002, 12.142], [-4.762, -11.114, 12.17], [-4.765, -7.934, 12.174], [-4.762, -4.754, 12.17], [-4.76, -1.574, 12.153], [-7.936, -11.11, 12.105], [-1.59, -7.934, 12.1], [-1.587, -4.759, 12.104], [-1.586, -1.594, 12.122], [-4.76, -14.294, 12.152], [-7.935, -14.274, 12.122], [-7.859, -9.885, 15.223], [-11.147, -7.94, 14.831], [-7.863, -5.967, 15.224], [-7.927, -13.718, 15.024], [-11.086, -11.227, 14.834], [-7.933, -17.176, 14.881], [-11.106, -14.573, 14.89], [-14.264, -20.523, 14.83], [-11.102, -18.026, 15.026], [-9.938, -9.698, 17.937], [-6.795, -7.938, 17.844], [-9.938, -6.194, 17.938], [-9.903, -13.198, 17.921], [-6.764, -11.57, 17.853], [-9.907, -16.683, 17.899], [-13.087, -15.078, 17.898], [-9.929, -20.185, 17.86], [-13.077, -18.565, 17.919], [-11.906, -9.698, 20.749], [-8.731, -7.935, 20.749], [-5.557, -6.171, 20.749], [-11.906, -13.226, 20.749], [-8.731, -11.462, 20.749], [-11.906, -16.752, 20.749], [-8.731, -14.989, 20.749], [-11.906, -20.28, 20.749], [-8.731, -18.516, 20.749], [-7.673, -9.698, 23.61], [-10.848, -7.935, 23.61], [-7.673, -6.171, 23.61], [-7.673, -13.226, 23.61], [-10.848, -11.462, 23.61], [-7.673, -16.753, 23.61], [-10.848, -14.989, 23.61], [-14.022, -20.28, 23.61], [-10.848, -18.516, 23.61]]}, "structure_relaxed_by_DFT": {"cell_angstrom": [[-6.349, 0.0, 0.0], [-3.174, -15.872, 0.0], [0.0, 0.0, 29.11]], "elements": ["Sc", "Sc", "Sc", "Sc", "Sc", "Sc", "Sc", "Sc", "Sc", "Sc", "N", "N", "N", "N", "N", "N", "N", "N", "N", "N", "Sc", "Sc", "Sc", "Sc", "Sc", "Sc", "Sc", "Sc", "Sc", "Sc", "N", "N", "N", "N", "N", "N", "N", "N", "N", "N", "Sc", "Sc", "Sc", "Sc", "Sc", "Sc", "Sc", "Sc", "Sc", "Sc", "N", "N", "N", "N", "N", "N", "N", "N", "N", "N", "Sc", "Sc", "Sc", "Sc", "Sc", "Sc", "Sc", "Sc", "Sc", "Sc", "N", "N", "N", "N", "N", "N", "N", "N", "N", "N", "Pb", "Pb", "Pb", "Pb", "Pb", "Pb", "Pb", "Pb", "Pb", "Pb", "Pb", "Pb", "Pb", "Pb", "Pb", "Pb", "Pb", "Pb", "Pb", "Pb", "Pb", "Pb", "Pb", "Pb", "Pb", "Pb", "Pb", "Pb", "Pb", "Pb", "Pb", "Pb", "Pb", "Pb", "Pb", "Pb"], "positions_angstrom": [[-4.761, -11.11, 5.506], [-4.761, -7.936, 5.506], [-4.761, -4.762, 5.506], [-4.761, -1.587, 5.506], [-7.936, -11.11, 5.506], [-7.936, -7.936, 5.506], [-1.587, -4.762, 5.506], [-1.587, -1.587, 5.506], [-4.761, -14.285, 5.506], [-7.936, -14.285, 5.506], [-6.349, -12.697, 5.5], [-6.349, -9.523, 5.5], [-6.349, -6.348, 5.5], [-6.349, -3.174, 5.5], [-3.174, -12.697, 5.5], [-3.174, -9.523, 5.5], [-3.174, -6.348, 5.5], [-3.174, -3.174, 5.5], [-6.349, -15.871, 5.5], [-3.174, -15.871, 5.5], [-6.349, -12.697, 7.69], [-6.349, -9.523, 7.69], [-6.349, -6.349, 7.69], [-6.349, -3.174, 7.69], [-3.174, -12.697, 7.69], [-3.174, -9.523, 7.69], [-3.174, -6.349, 7.69], [-3.174, -3.174, 7.69], [-3.174, 0.0, 7.69], [0.0, 0.0, 7.69], [-4.762, -11.11, 7.69], [-4.762, -7.936, 7.69], [-4.762, -4.762, 7.69], [-4.762, -1.587, 7.69], [-7.936, -11.11, 7.69], [-1.587, -7.936, 7.69], [-1.587, -4.762, 7.69], [-1.587, -1.587, 7.69], [-4.762, -14.284, 7.69], [-7.936, -14.284, 7.69], [-4.756, -11.11, 9.945], [-4.756, -7.936, 9.947], [-4.757, -4.763, 9.946], [-4.757, -1.591, 9.94], [-7.93, -11.111, 9.939], [-1.581, -7.936, 9.939], [-1.582, -4.762, 9.939], [-1.582, -1.586, 9.938], [-4.757, -14.281, 9.94], [-7.931, -14.287, 9.938], [-6.334, -12.698, 9.957], [-6.332, -9.524, 9.959], [-6.332, -6.348, 9.959], [-6.335, -3.174, 9.957], [-3.177, -12.698, 9.958], [-3.178, -9.524, 9.959], [-3.178, -6.349, 9.959], [-3.177, -3.175, 9.958], [-3.169, -0.001, 9.954], [0.006, 0.0, 9.954], [-6.361, -12.701, 12.153], [-6.366, -9.523, 12.156], [-6.366, -6.349, 12.155], [-6.362, -3.171, 12.154], [-3.143, -12.698, 12.151], [-3.136, -9.523, 12.155], [-3.136, -6.35, 12.156], [-3.144, -3.175, 12.152], [-3.166, -0.003, 12.144], [-6.341, 0.002, 12.144], [-4.749, -11.12, 12.191], [-4.749, -7.936, 12.195], [-4.749, -4.753, 12.191], [-4.749, -1.572, 12.162], [-7.924, -11.109, 12.098], [-1.576, -7.936, 12.095], [-1.576, -4.764, 12.099], [-1.576, -1.597, 12.111], [-4.75, -14.301, 12.161], [-7.923, -14.275, 12.112], [-7.97, -9.821, 15.19], [-11.114, -7.947, 14.864], [-7.96, -6.035, 15.193], [-7.958, -13.564, 15.076], [-11.118, -11.271, 14.841], [-7.964, -17.097, 14.887], [-11.115, -14.662, 14.888], [-14.315, -20.489, 14.843], [-11.124, -18.205, 15.089], [-9.96, -9.751, 17.972], [-6.792, -7.94, 17.848], [-9.961, -6.203, 17.972], [-9.958, -13.297, 17.944], [-6.822, -11.451, 17.874], [-9.96, -16.814, 17.919], [-13.147, -14.967, 17.91], [-9.974, -20.312, 17.88], [-13.134, -18.509, 17.946], [-11.976, -9.687, 20.621], [-8.802, -7.923, 20.621], [-5.628, -6.16, 20.621], [-11.976, -13.214, 20.621], [-8.802, -11.45, 20.621], [-11.976, -16.741, 20.621], [-8.802, -14.977, 20.621], [-11.976, -20.268, 20.621], [-8.802, -18.504, 20.621], [-7.744, -9.687, 23.481], [-10.918, -7.923, 23.481], [-7.744, -6.16, 23.481], [-7.744, -13.214, 23.481], [-10.918, -11.45, 23.481], [-7.744, -16.741, 23.481], [-10.918, -14.977, 23.481], [-14.093, -20.268, 23.481], [-10.918, -18.504, 23.481]]}, "notes_on_the_results": {"known_limit": "The work to part is the strained film's, while the metal's surface energy is the unstrained one. The contact angle, the cap on the work of adhesion and any interface energy therefore mix the two, and may be biased where the strain changes the film's area by over 5%, as it does in this cell. The size of that bias wasn't calculated. The size of a negative barrier is unsure. Such a value says only that this method finds no barrier, with r²SCAN+rVV10's Fermi level above even HSE06's bulk conduction edge. Electrons can then enter the ceramic and bend its bands over 1 to 3 nm, so the value depends on the depth at which it's read, which here is the middle of a thin slab. On TiO₂ and titanates, and less so on NaTaO₃ and WO₃, a negative value may come more from the line-up than from bending, as it depends on which atoms place the edge. Which atoms place the edge correctly wasn't established.", "warnings": ["With so narrow a gap in HSE06, the slab probably has next to none in r²SCAN, so the barrier means little."]}, "run_times": ["search of a film's placings with PET-MAD (116 atoms): 44 s on 16 vCPUs (AMD EPYC).", "r²SCAN+rVV10 relaxation of a slab, 5 runs (36 to 116 atoms): 41 to 483 s each on 16 vCPUs (AMD EPYC, Intel Xeon).", "r²SCAN+rVV10 levels of a slab (116 atoms): 141 s on 16 vCPUs (Intel Xeon)."]}